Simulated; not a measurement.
{"formula": "RbAgAl2I8", "space_group": "P-3", "property": "orbital make-up of the electronic states", "method": {"name": "r²SCAN+rVV10, with Löwdin's projections of the states", "program": "our DFT code", "known_error": "In our tests on 61 crystals, our DFT code and VASP agreed within 0.05 eV on a centre and 1 point on a share nine times in ten, but another choice of orbitals often changes a share by 10 to 60% of itself, and typically moves a centre by 0.1 eV, or by 0.3 for an early metal's d and 0.7 for a metal's p."}, "notes": ["Our DFT code projects the states on free atoms' orbitals, made orthogonal by Löwdin's method, and our own script averages over energy, so counts and shares are approximate.", "A shell's centre is the mean energy of the middle 80% of its filled states, over all its element's atoms, and its marks are the means around their 10% and 90% points. Its count includes its share of the bonds, so a formally empty shell has one too.", "Energies are from the valence-band top, and states are counted down to −12 eV, or −17 for Rb 4p, Al 3p and I 5p. A shell may have gaps between its marks, so its centre is a mean and needn't be a level. Weight in a distant band can pull a mark far out, and the centre too.", "The shares of the highest filled and the lowest empty state are means over any states that are degenerate with them. Those within 0.3 eV can differ, since a flatter band nearby can outweigh that state.", "These states are calculated without spin–orbit coupling, which would split I 5p and Rb 4p.", "The remaining notes are on the crystal's structure and ground state.", "r²SCAN+rVV10 puts Cu's and Ag's filled d levels too high, so such a compound's gap is typically 1 to 2 eV too narrow, and can close.", "With spin–orbit coupling a gap in r²SCAN+rVV10 is usually too narrow, so it needn't be nearer the real one than the gap without."], "caution": "Some of these results are doubtful; see the notes after them.", "structure": {"cell": {"a": 7.243, "c": 10.349}, "sites": [["Rb", "1a", 0, 0, 0], ["Ag", "1b", 0, 0, 0.5], ["Al", "2d", "1/3", "2/3", 0.2496], ["I", "2d", "1/3", "2/3", 0.0042], ["I", "6g", -0.0038, 0.3322, 0.3251]], "relaxed_in": "r²SCAN+rVV10", "starting_structure": "a calculated one from the Alexandria database"}, "values": {"filled_shells": {"Rb 4p": {"electrons_per_atom": 6.0, "centre_eV": -10.51, "lower_mark_eV": -10.5, "upper_mark_eV": -10.5}, "Ag 4d": {"electrons_per_atom": 9.9, "centre_eV": -2.61, "lower_mark_eV": -3.4, "upper_mark_eV": -1.0}, "Al 3p": {"electrons_per_atom": 1.8, "centre_eV": null, "lower_mark_eV": null, "upper_mark_eV": -1.8}, "I 5p": {"electrons_per_atom": 5.3, "centre_eV": -1.72, "lower_mark_eV": -3.7, "upper_mark_eV": -0.5}}, "shares_within_0.3_eV_of_the_valence_band_top_percent": {"I 5p": 80, "Ag 4d": 18, "Al 3p": 1, "the rest": 2}, "shares_within_0.3_eV_of_the_conduction_band_bottom_percent": {"I 5p": 23, "Al 3p": 2, "the rest": 75}, "shares_of_the_highest_filled_state_percent": {"I 5p": 80, "Ag 4d": 18, "the rest": 2}, "shares_of_the_lowest_empty_state_percent": {"I 5p": 21, "the rest": 79}}, "ground_state": {"method": "r²SCAN+rVV10", "program": "our DFT code", "energy_above_hull_meV_per_atom": 11, "magnetic_order": "none"}, "notes_on_the_results": {"notes": ["Part of Al 3p lies far down, among the s bands, which pull its lower mark down to −12.0 eV, and can pull its centre too, which comes out at −5.51 eV, so neither is given as a value.", "The highest energy at which Rb 4p holds most of the states is −10.48 eV, and the next band begins 5.30 eV above that.", "The rest of the states lies in shells that aren't named, such as most elements' outer s, or in no orbital, as between the atoms. At the conduction-band bottom it is so large that the named shells are a poor description. Most metals' empty p shells aren't projected on, so their neighbours' counts and shares take in part of that weight."]}, "run_times": {"this_property": ["Our DFT code, r²SCAN+rVV10 single point with density of states (12 atoms, 48 k-points, 486-point k-mesh for the density of states): 43 s on 16 vCPUs (Intel Xeon)."]}}